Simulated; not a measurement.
{"formula": "Ti5Si4", "space_group": "P4_12_12", "property": "Raman spectrum", "method": {"name": "harmonic modes at Γ, from force constants by perturbation theory in r²SCAN", "program": "The DFT code, with our own scripts for the modes and their symmetries", "known_error": "In our tests on 8 metals, half of 23 measured Raman lines were met within 2.1%, but three were 13 to 15% off."}, "notes": ["Only a few kinds of bond are examined in naming a mode's motion, so it may also stretch others.", "The lines' areas aren't calculated.", "The k-points can move a metal's low modes far: in our tests a denser mesh raised one by half in one metal, and made a large imaginary one real in another."], "caution": "Some of these results are doubtful; see the notes after them.", "structure": {"cell": {"a": 6.684, "c": 12.157}, "sites": [["Ti", "4a", 0.1713, 0.1713, 0], ["Ti", "8b", 0.0028, 0.3458, 0.2178], ["Ti", "8b", 0.0041, 0.8507, 0.1219], ["Si", "8b", 0.0453, 0.3007, 0.8131], ["Si", "8b", 0.1427, 0.7946, 0.9227]], "relaxed_in": "r²SCAN", "starting_structure": "a calculated one from the Materials Project"}, "values": {"lines_allowed_by_symmetry": 66, "strongest_line_cm-1": null, "strongest_line_percent_of_area": null, "strongest_line_efficiency_1e-9_per_cm_per_sr": null, "total_efficiency_1e-9_per_cm_per_sr": null, "lines": [{"frequency_cm-1": 107, "symmetry": "B1", "kinetic_energy_and_motion": "Ti 71%, Si 29%"}, {"frequency_cm-1": 119, "symmetry": "B2", "kinetic_energy_and_motion": "Ti 71%, Si 29%"}, {"frequency_cm-1": 131, "symmetry": "A1", "kinetic_energy_and_motion": "Ti 69%, Si 31%"}, {"frequency_cm-1": 152, "symmetry": "A1", "kinetic_energy_and_motion": "Ti 72%, Si 28%"}, {"frequency_cm-1": 163, "symmetry": "E", "kinetic_energy_and_motion": "Ti 77%, Si 23%"}, {"frequency_cm-1": 163, "symmetry": "B1", "kinetic_energy_and_motion": "Ti 66%, Si 34%"}, {"frequency_cm-1": 164, "symmetry": "B2", "kinetic_energy_and_motion": "Ti 78%, Si 22%"}, {"frequency_cm-1": 167, "symmetry": "B2", "kinetic_energy_and_motion": "Ti 77%, Si 23%"}, {"frequency_cm-1": 168, "symmetry": "E", "kinetic_energy_and_motion": "Ti 72%, Si 28%"}, {"frequency_cm-1": 175, "symmetry": "E", "kinetic_energy_and_motion": "Ti 77%, Si 23%"}, {"frequency_cm-1": 179, "symmetry": "E", "kinetic_energy_and_motion": "Ti 83%, Si 17%"}, {"frequency_cm-1": 182, "symmetry": "B1", "kinetic_energy_and_motion": "Ti 87%"}, {"frequency_cm-1": 187, "symmetry": "E", "kinetic_energy_and_motion": "Ti 78%, Si 22%"}, {"frequency_cm-1": 190, "symmetry": "B1", "kinetic_energy_and_motion": "Ti 76%, Si 24%"}, {"frequency_cm-1": 193, "symmetry": "A1", "kinetic_energy_and_motion": "Ti 92%"}, {"frequency_cm-1": 196, "symmetry": "E", "kinetic_energy_and_motion": "Ti 79%, Si 21%"}, {"frequency_cm-1": 201, "symmetry": "E", "kinetic_energy_and_motion": "Ti 79%, Si 21%"}, {"frequency_cm-1": 206, "symmetry": "A1", "kinetic_energy_and_motion": "Ti 83%, Si 17%"}, {"frequency_cm-1": 212, "symmetry": "E", "kinetic_energy_and_motion": "Ti 84%, Si 16%"}, {"frequency_cm-1": 216, "symmetry": "B2", "kinetic_energy_and_motion": "Ti 81%, Si 19%"}, {"frequency_cm-1": 222, "symmetry": "B1", "kinetic_energy_and_motion": "Ti 80%, Si 20%"}, {"frequency_cm-1": 223, "symmetry": "A1", "kinetic_energy_and_motion": "Ti 72%, Si 28%"}, {"frequency_cm-1": 236, "symmetry": "E", "kinetic_energy_and_motion": "Ti 56%, Si 44%"}, {"frequency_cm-1": 237, "symmetry": "B2", "kinetic_energy_and_motion": "Ti 69%, Si 31%"}, {"frequency_cm-1": 241, "symmetry": "E", "kinetic_energy_and_motion": "Ti 67%, Si 33%"}, {"frequency_cm-1": 245, "symmetry": "A1", "kinetic_energy_and_motion": "Ti 73%, Si 27%"}, {"frequency_cm-1": 251, "symmetry": "B1", "kinetic_energy_and_motion": "Ti 75%, Si 25%"}, {"frequency_cm-1": 252, "symmetry": "B2", "kinetic_energy_and_motion": "Ti 84%, Si 16%"}, {"frequency_cm-1": 253, "symmetry": "E", "kinetic_energy_and_motion": "Ti 50%, Si 50%"}, {"frequency_cm-1": 260, "symmetry": "E", "kinetic_energy_and_motion": "Ti 72%, Si 28%"}, {"frequency_cm-1": 268, "symmetry": "A1", "kinetic_energy_and_motion": "Ti 62%, Si 38%"}, {"frequency_cm-1": 268, "symmetry": "E", "kinetic_energy_and_motion": "Ti 65%, Si 35%"}, {"frequency_cm-1": 274, "symmetry": "B1", "kinetic_energy_and_motion": "Ti 51%, Si 49%"}, {"frequency_cm-1": 275, "symmetry": "E", "kinetic_energy_and_motion": "Ti 81%, Si 19%"}, {"frequency_cm-1": 277, "symmetry": "B1", "kinetic_energy_and_motion": "Ti 70%, Si 30%"}, {"frequency_cm-1": 284, "symmetry": "A1", "kinetic_energy_and_motion": "Si 56%, Ti 44%"}, {"frequency_cm-1": 292, "symmetry": "B2", "kinetic_energy_and_motion": "Ti 54%, Si 46%"}, {"frequency_cm-1": 303, "symmetry": "B2", "kinetic_energy_and_motion": "Si 51%, Ti 49%; stretches Ti–Si"}, {"frequency_cm-1": 304, "symmetry": "E", "kinetic_energy_and_motion": "Ti 54%, Si 46%; stretches Ti–Si"}, {"frequency_cm-1": 310, "symmetry": "B1", "kinetic_energy_and_motion": "Si 55%, Ti 45%; stretches Ti–Si"}, {"frequency_cm-1": 311, "symmetry": "E", "kinetic_energy_and_motion": "Ti 70%, Si 30%; stretches Ti–Si"}, {"frequency_cm-1": 311, "symmetry": "B1", "kinetic_energy_and_motion": "Ti 65%, Si 35%"}, {"frequency_cm-1": 316, "symmetry": "A1", "kinetic_energy_and_motion": "Si 61%, Ti 39%; stretches Ti–Si"}, {"frequency_cm-1": 316, "symmetry": "B2", "kinetic_energy_and_motion": "Ti 58%, Si 42%; stretches Ti–Si"}, {"frequency_cm-1": 324, "symmetry": "E", "kinetic_energy_and_motion": "Ti 60%, Si 40%; stretches Ti–Si"}, {"frequency_cm-1": 332, "symmetry": "E", "kinetic_energy_and_motion": "Ti 55%, Si 45%; stretches Ti–Si"}, {"frequency_cm-1": 336, "symmetry": "E", "kinetic_energy_and_motion": "Si 75%, Ti 25%; stretches Ti–Si"}, {"frequency_cm-1": 347, "symmetry": "A1", "kinetic_energy_and_motion": "Si 66%, Ti 34%; stretches Ti–Si"}, {"frequency_cm-1": 352, "symmetry": "B1", "kinetic_energy_and_motion": "Si 55%, Ti 45%; stretches Ti–Si"}, {"frequency_cm-1": 353, "symmetry": "B2", "kinetic_energy_and_motion": "Si 73%, Ti 27%; stretches Ti–Si"}, {"frequency_cm-1": 355, "symmetry": "E", "kinetic_energy_and_motion": "Si 71%, Ti 29%; stretches Ti–Si"}, {"frequency_cm-1": 378, "symmetry": "A1", "kinetic_energy_and_motion": "Si 88%; stretches Ti–Si"}, {"frequency_cm-1": 378, "symmetry": "E", "kinetic_energy_and_motion": "Si 91%; stretches Ti–Si"}, {"frequency_cm-1": 395, "symmetry": "B2", "kinetic_energy_and_motion": "Si 85%; stretches Ti–Si"}, {"frequency_cm-1": 401, "symmetry": "E", "kinetic_energy_and_motion": "Si 77%, Ti 23%; stretches Ti–Si"}, {"frequency_cm-1": 401, "symmetry": "B1", "kinetic_energy_and_motion": "Si 77%, Ti 23%; stretches Ti–Si"}, {"frequency_cm-1": 415, "symmetry": "B2", "kinetic_energy_and_motion": "Si 82%, Ti 18%; stretches Ti–Si"}, {"frequency_cm-1": 419, "symmetry": "A1", "kinetic_energy_and_motion": "Si 75%, Ti 25%; stretches Ti–Si"}, {"frequency_cm-1": 422, "symmetry": "E", "kinetic_energy_and_motion": "Si 74%, Ti 26%; stretches Ti–Si"}, {"frequency_cm-1": 427, "symmetry": "B1", "kinetic_energy_and_motion": "Si 75%, Ti 25%; stretches Ti–Si"}, {"frequency_cm-1": 430, "symmetry": "E", "kinetic_energy_and_motion": "Si 84%, Ti 16%; stretches Ti–Si"}, {"frequency_cm-1": 446, "symmetry": "E", "kinetic_energy_and_motion": "Si 76%, Ti 24%; stretches Ti–Si"}, {"frequency_cm-1": 450, "symmetry": "B1", "kinetic_energy_and_motion": "Si 78%, Ti 22%; stretches Ti–Si"}, {"frequency_cm-1": 463, "symmetry": "E", "kinetic_energy_and_motion": "Si 79%, Ti 21%; stretches Ti–Si"}, {"frequency_cm-1": 464, "symmetry": "B2", "kinetic_energy_and_motion": "Si 80%, Ti 20%; stretches Ti–Si"}, {"frequency_cm-1": 465, "symmetry": "A1", "kinetic_energy_and_motion": "Si 78%, Ti 22%; stretches Ti–Si"}], "optical_modes_by_where_symmetry_allows_them": {"Raman": "13A1 + 14B1 + 13B2", "infrared": "13A2", "Raman and infrared": "26E"}}, "ground_state": {"method": "r²SCAN", "program": "dft", "energy_above_hull_meV_per_atom": 0, "magnetic_order": "none"}, "notes_on_the_results": {"notes": ["In r²SCAN the crystal has no gap, so any laser would be in resonance.", "A separate calculation of its harmonic spectrum, by frozen waves, found no imaginary mode at its own wavevectors."]}, "run_times": {"this_property": ["r²SCAN DFPT Γ-point phonons with their ground state (36 atoms, 192 k-points): 5.8 h on 16 vCPUs (AMD EPYC)."]}}